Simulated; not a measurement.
{"formula": "Ag2BeSnSe4", "space_group": "I-4", "property": "phonon spectrum", "method": {"name": "harmonic phonons by finite displacements in r²SCAN+rVV10", "program": "The DFT code for the forces and phonopy 4.13 for the interpolation, with our own scripts for the force constants and sums", "known_error": "In our tests of r²SCAN on insulators without moments, the highest optical frequency at Γ, without any longitudinal shift, was typically 1.3% from the measured one (91 crystals) and the entropy at 298 K 1.2% (62), with nine in ten within about 6 and 4%, but one soft polar mode was 30% too low."}, "notes": ["The force constants are from frozen waves at 4 distinct wavevectors, on a superlattice that is at least 11 Å across.", "The LO–TO splitting is from Born charges and ε∞ found by perturbation theory with r²SCAN.", "The optical frequencies at Γ are without the shift of the longitudinal modes.", "The sums over the modes are given whether or not the crystal survives to each temperature, and leave out anharmonicity and thermal expansion.", "An instability between the calculated wavevectors could be missed, as could a weak one to a uniform strain.", "The Debye temperature is that of a Debye spectrum with the same mean frequency, and can lie far from the usual one, which rests on the sound waves.", "The dispersion's lines are in the reciprocal axes of the conventional cell, and run from Γ up to the wave that doubles the primitive cell. A point with * is interpolated, which is least sure for the lowest branches, and can make a real mode imaginary. At ζ = 0 the longitudinal modes have their shift for that direction.", "Wavevectors q are in the reciprocal axes of the conventional cell.", "The values leave out spin–orbit coupling.", "The remaining notes are on the crystal's structure and ground state.", "r²SCAN+rVV10 puts Cu's and Ag's filled d levels too high, so such a compound's gap is typically 0.6 to 1.1 eV too narrow, and can close."], "structure": {"cell": {"a": 5.965, "c": 10.844}, "sites": [["Ag", "2a", 0, 0, 0], ["Ag", "2c", 0, 0.5, 0.25], ["Be", "2b", 0, 0, 0.5], ["Sn", "2d", 0, 0.5, 0.75], ["Se", "8g", 0.2159, 0.227, 0.6127]], "relaxed_in": "r²SCAN+rVV10", "starting_structure": "a calculated one from the Alexandria database"}, "values": {"has_imaginary_modes": false, "highest_frequency_cm-1": 488, "optical_frequencies_at_gamma_cm-1": [23, 23, 54, 58, 83, 83, 139, 139, 148, 154, 160, 160, 168, 173, 199, 230, 230, 234, 434, 469, 469], "highest_longitudinal_frequency_at_gamma_cm-1": 484, "frequencies_at_zone_boundary_cm-1": {"q = (0, 0, 1)": [25, 25, 45, 47, 47, 47, 70, 70, 93, 135, 143, 143, 152, 154, 155, 155, 185, 192, 232, 232, 246, 447, 480, 480], "q = (1/2, 0, 1/2)": [27, 34, 40, 47, 56, 66, 71, 79, 96, 123, 126, 141, 143, 158, 164, 171, 180, 195, 231, 235, 240, 430, 477, 482], "q = (1/2, 1/2, 0)": [31, 32, 38, 38, 43, 48, 70, 77, 98, 134, 143, 146, 152, 153, 154, 163, 185, 195, 231, 236, 236, 441, 471, 488]}, "dispersion_cm-1": {"(ζ, 0, 0)": {"ζ = 0": [0, 0, 0, 23, 23, 54, 58, 83, 84, 139, 145, 148, 154, 159, 160, 168, 173, 199, 230, 234, 237, 434, 468, 484], "ζ = 1/4*": [19, 26, 30, 35, 47, 59, 60, 79, 83, 130, 136, 146, 152, 157, 163, 172, 175, 197, 231, 233, 238, 431, 472, 483], "ζ = 1/2*": [32, 37, 38, 44, 59, 65, 67, 81, 92, 124, 126, 142, 146, 158, 164, 171, 181, 194, 232, 235, 239, 430, 477, 481], "ζ = 3/4*": [30, 35, 44, 46, 50, 54, 69, 76, 96, 130, 135, 142, 145, 155, 161, 163, 184, 192, 232, 234, 242, 439, 480, 481], "ζ = 1": [25, 25, 45, 47, 47, 47, 70, 70, 93, 135, 143, 143, 152, 154, 155, 155, 185, 192, 232, 232, 246, 447, 480, 480]}, "(ζ, ζ, 0)": {"ζ = 0": [0, 0, 0, 23, 23, 54, 58, 83, 84, 139, 145, 148, 154, 159, 160, 168, 173, 199, 230, 234, 237, 434, 468, 484], "ζ = 1/8*": [14, 18, 28, 29, 36, 57, 59, 80, 84, 135, 138, 148, 155, 157, 161, 172, 174, 198, 230, 233, 238, 432, 470, 483], "ζ = 1/4*": [23, 30, 34, 36, 57, 58, 71, 73, 85, 123, 138, 147, 151, 155, 162, 175, 177, 197, 231, 233, 238, 433, 473, 483], "ζ = 3/8*": [30, 34, 36, 37, 51, 54, 69, 77, 93, 128, 141, 147, 148, 152, 158, 170, 182, 196, 232, 234, 237, 438, 472, 486], "ζ = 1/2": [31, 32, 38, 38, 43, 48, 70, 77, 98, 134, 143, 146, 152, 153, 154, 163, 185, 195, 231, 236, 236, 441, 471, 488]}, "(0, 0, ζ)": {"ζ = 0": [0, 0, 0, 23, 23, 54, 59, 83, 83, 139, 139, 154, 157, 159, 159, 168, 173, 199, 230, 230, 241, 448, 468, 468], "ζ = 1/4*": [9, 9, 26, 26, 27, 55, 58, 81, 81, 139, 139, 153, 156, 159, 159, 166, 175, 198, 230, 230, 242, 448, 470, 470], "ζ = 1/2*": [18, 18, 33, 33, 43, 53, 65, 78, 78, 141, 141, 150, 154, 158, 158, 159, 179, 196, 231, 231, 244, 447, 474, 474], "ζ = 3/4*": [23, 23, 42, 42, 45, 49, 73, 73, 83, 142, 142, 142, 153, 155, 156, 156, 183, 193, 231, 231, 245, 447, 479, 479], "ζ = 1": [25, 25, 45, 47, 47, 47, 70, 70, 93, 135, 143, 143, 152, 154, 155, 155, 185, 192, 232, 232, 246, 447, 480, 480]}}, "density_of_states": {"bin_width_cm-1": 25, "percent_of_modes": [1, 17, 11, 7, 1, 15, 14, 8, 0, 12, 0, 0, 0, 0, 0, 0, 0, 4, 2, 7]}, "mean_frequency_cm-1": 167, "mean_frequency_by_element_cm-1": {"Ag": 74, "Be": 443, "Sn": 141, "Se": 150}, "debye_temperature_of_the_mean_frequency_K": 320, "widest_gap_cm-1": 184, "branch_groups": [{"branches": 9, "range_cm-1": [0, 101], "kinetic_energy_percent": {"Ag": 50, "Se": 32, "Sn": 18}}, {"branches": 9, "range_cm-1": [122, 199], "kinetic_energy_percent": {"Se": 80, "Ag": 17}}, {"branches": 3, "range_cm-1": [230, 246], "kinetic_energy_percent": {"Se": 60, "Sn": 40}}, {"branches": 1, "range_cm-1": [430, 448], "kinetic_energy_percent": {"Be": 94}}, {"branches": 2, "range_cm-1": [469, 488], "kinetic_energy_percent": {"Be": 94}}], "zero_point_energy_meV_per_atom": 31.0, "vibrational_free_energy_meV_per_atom": {"50 K": 29, "100 K": 23, "200 K": -2, "298 K": -37, "600 K": -189, "1000 K": -448}, "vibrational_entropy_J_per_K_mol_atoms": {"50 K": 7.7, "100 K": 16.9, "200 K": 30.2, "298 K": 39.1, "600 K": 55.8, "1000 K": 68.4}, "isochoric_heat_capacity_J_per_K_mol_atoms": {"50 K": 10.0, "100 K": 16.5, "200 K": 21.4, "298 K": 23.1, "600 K": 24.4, "1000 K": 24.8}, "isochoric_specific_heat_at_298_K_J_per_g_K": 0.28, "mean_on_site_force_constant_N_per_m": {"Ag": 50, "Be": 108, "Sn": 188, "Se": 129}, "rms_displacement_along_one_axis_at_298_K_Å": {"Ag": 0.183, "Be": 0.126, "Sn": 0.114, "Se": 0.128}, "rms_displacement_along_one_axis_at_0_K_Å": {"Ag": 0.055, "Be": 0.072, "Sn": 0.04, "Se": 0.046}, "rms_displacement_by_axis_at_298_K_Å": {"Ag": {"c": 0.188, "perpendicular to c": 0.181}, "Be": {"c": 0.128, "perpendicular to c": 0.125}, "Sn": {"c": 0.115, "perpendicular to c": 0.113}, "Se": {"c": 0.139, "perpendicular to c": 0.122}}}, "ground_state": {"method": "r²SCAN+rVV10", "program": "dft", "energy_above_hull_meV_per_atom": 15, "magnetic_order": "none"}, "notes_on_the_results": {"notes": ["The zone's boundary is listed only where a wave doubles the cell. The softest mode there has 67% of its kinetic energy on Ag and 33% on Se, and moves the atoms mostly perpendicular to c. Ag moves furthest."]}, "run_times": {"this_property": ["r²SCAN+rVV10 single point (8 atoms, 256 k-points): 20 s on 4 vCPUs (AMD EPYC).", "r²SCAN+rVV10 single point, 58 runs: from 14 s (8 atoms, 256 k-points) to 97 s (16 atoms, 128 k-points) on 16 vCPUs, summing to 31 min.", "r²SCAN DFPT permittivity and Born charges with their ground state (8 atoms, 128 k-points, 9×9×9 k-mesh for the density and further k-points of its own for the field's response): 70 s on 16 vCPUs (AMD EPYC).", "phonopy, phonon spectrum and thermal properties from given force constants (8 atoms): 3 s on 4 vCPUs (AMD EPYC).", "phonopy, phonon density of states from given force constants (8 atoms): 2 s on 4 vCPUs (AMD EPYC).", "phonopy, phonon dispersion from given force constants (8 atoms): 2 s on 4 vCPUs (AMD EPYC).", "Together these used 8.7 vCPU-hours."]}}